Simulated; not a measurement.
{"formula": "Cu2CdGeS4", "space_group": "I-42m", "property": "relaxed structure and formation energy", "method": {"name": "r²SCAN", "program": "dft", "known_error": "On compounds other than oxides and halides in our tests, it missed measured formation enthalpies by 0.06 eV per atom and volumes by 1.6% on average. Its competing phases and elements may have used one too. Put on one zero, their energies agreed within 0.13 meV per atom in nine of ten, but about one magnetic run in fifty ended in another state."}, "notes": ["A learned potential took the relaxation's first steps, and DFT finished it. No distortion of lower symmetry was looked for, except any that an order of spins or orbitals brings, so the crystal may be unstable against one.", "The hull is built from a list of measured and predicted phases of these elements, in the same method. Most of those were relaxed by a learned potential and then loosely by DFT, which in a few left the potential's cell as it was.", "In our tests the cohesive energies of 22 transition metals missed by 0.4 eV per atom on average, and a compound carries its elements' errors in proportion.", "The formation energy is relative to fcc Cu, hcp Cd, diamond Ge and orthorhombic S₈.", "r²SCAN puts Cu's and Ag's filled d levels too high, so such a compound's gap is typically 0.6 to 1.1 eV too narrow, and can close."], "values": {"formation_energy_eV_per_atom": -0.522, "energy_above_hull_meV_per_atom": 0, "cohesive_energy_eV_per_atom": 3.59, "band_gap_eV": 0.76, "gap_is_direct": true, "least_direct_gap_eV": 0.76, "density_g_per_cm3": 4.62, "volume_Å3_per_atom": 19.77, "magnetic_order": "none", "dimensions_of_bonding": 3, "is_polar": false, "nearest_neighbours_Å": {"Ge–S": 2.25, "Cu–S": 2.3, "Cd–S": 2.54}, "neighbours": {"Cu": "4 S at 2.30 Å [CuS₄ tetrahedron, angles 106 to 116°]", "Cd": "4 S at 2.54 Å [CdS₄ tetrahedron]", "Ge": "4 S at 2.25 Å [GeS₄ tetrahedron, angles 103 to 113°]", "S": "1 Ge at 2.25 Å, 2 Cu at 2.30 Å and 1 Cd at 2.54 Å"}, "shortest_distances_of_other_pairs_Å": {"Cu–Cd": 3.8, "Cu–Ge": 3.8, "Cu–Cu": 3.89, "Cd–Ge": 3.89}, "lowest_mixture_of_other_formulas": [{"formula": "Cu5Ge2S7", "space_group": "C2", "share_of_atoms": 0.7, "formation_energy_eV_per_atom": -0.427, "structure_is_by_analogy": true}, {"formula": "CdS", "space_group": "P6_3mc", "share_of_atoms": 0.2, "formation_energy_eV_per_atom": -0.81, "structure_is_from": "the Materials Project"}, {"formula": "Cd2GeS4", "space_group": "I-42m", "share_of_atoms": 0.087, "formation_energy_eV_per_atom": -0.64, "structure_is_by_analogy": true}, {"formula": "Ge", "share_of_atoms": 0.013}], "energy_above_that_mixture_meV_per_atom": -5}, "measured": ["Measured on Cu2CdGeS4 (orthorhombic wurtzite-like, Pmn21): band gap 2.05 eV (quoted from earlier experiment).", "Measured on Cu2CdGeS4 (wurtz-stannite, Pmn21): band gap 2.0 eV (300 K, average or recommended value).", "Measured on Cu2CdGeS4 (orthorhombic, Pmn21): band gap 2.05 eV.", "Measured on Cu2CdGeS4 (orthorhombic, Pmn21): density 4.6 g/cm³ (calculated from X-ray cell).", "Measured on Cu2CdGeS4 (orthorhombic, Pmn21): density 4.6 g/cm³ (from X-ray cell).", "Measured on Cu2CdGeS4 (orthorhombic, Pmn21): density 4.6067 g/cm³ (X-ray density).", "Measured on CdCu2GeS4 (Pmn21): volume 19.85 Å³/atom (diffraction)."], "structure": {"cell": {"a": 5.495, "c": 10.474}, "sites": [["Cu", "4d", 0, 0.5, 0.25], ["Cd", "2a", 0, 0, 0], ["Ge", "2b", 0, 0, 0.5], ["S", "8i", 0.2267, 0.2267, 0.3663]], "relaxed_in": "r²SCAN", "before_relaxation": {"source": "a calculated one from the Alexandria database", "space_group": "I-42m", "cell": {"a": 5.541, "c": 10.601}, "sites": [["Cu", "4d", 0, 0.5, 0.25], ["Cd", "2a", 0, 0, 0], ["Ge", "2b", 0, 0, 0.5], ["S", "8i", 0.2273, 0.2273, 0.3656]]}}, "notes_on_the_results": {"notes": ["Through its 4 S, Cu shares corners with 4 Cu (Cu–S–Cu 115°), 4 Cd and 4 Ge. Through its 4 S, Cd shares corners with 8 Cu and 4 Ge. Through its 4 S, Ge shares corners with 8 Cu and 4 Cd.", "Another structure of this formula, a measured one (COD 2107119) in space group Pmn2_1, lies 1 meV per atom above the crystal, which counts as a tie, and has nearly the same volume.", "No moments survive from a start with parallel spins.", "The band gap is direct, at Γ."]}, "run_times": {"relaxation_and_ground_state": ["The learned potential PET-MAD, first guess at the structure, which DFT may not use (8 atoms): 12 s on 4 vCPUs (Intel Xeon).", "r²SCAN single point, 3 runs (8 atoms): from 6 s (75 k-points, spin-polarised) to 11 s (256 k-points) on 4 vCPUs (AMD EPYC), summing to 23 s.", "r²SCAN relaxation (8 atoms, 147 k-points, 4 steps): 8 s on 4 vCPUs (AMD EPYC).", "r²SCAN single point with band energies, 2 runs (8 atoms, 147 k-points): 6 s (bands at 3 k-points) and 11 s (bands at 90 k-points) on 4 vCPUs (AMD EPYC).", "Together these used 4.0 vCPU-minutes."]}}